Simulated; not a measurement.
{"material": "amorphous Hf₅₆Al₂₀Zr₁₇Nb₇ oxide", "nominal_atomic_percent": {"Al": 6.81, "Hf": 19.08, "Nb": 2.39, "O": 65.93, "Zr": 5.79}, "how_its_cells_were_made": "The learned potential PET-MAD-S 1.6 cooled 6 melts of about 99 atoms (starting temperature 4200 to 4500 K) at 92 to 99 K/ps, with its pressure corrected to DFT's, to 45% of their starting temperature, and then to 300 K in a few ps. VASP, in r²SCAN+rVV10 without spin, then relaxed each glass's atoms and volume at 0 K. Springs kept the hot anions from pairing. So fast a quench leaves more disorder than a real glass has, and the composition may really crystallise or unmix.", "cells": 6, "density": {"method": "The volume that VASP's r²SCAN+rVV10 gave after the learned potential's quench.", "known_error": "It was 4% from the measured density (root mean square) in 45 oxide glasses and dense films.", "g_per_cm3": 7.37}, "thermal_conductivity": {"method": "Calculated by the harmonic theory of Allen and Feldman, in r²SCAN+rVV10 without spin, by our plane-wave PAW DFT code. That relaxed each cell's atoms again at its volume, to 0.003 eV/Å, and found its force constants by perturbation theory, at 500 eV and Γ. They were interpolated to 4×4×4 wavevectors, with the long-ranged forces of the Born charges. A mode's diffusivity sums its couplings to the others by the heat flux, and we gave that sum's delta function a Gaussian's standard deviation of 1.2 meV, which is four spacings of the lower half of the modes. The modes have Bose–Einstein statistics, and the structure is frozen at every temperature. Anharmonicity, the long free paths of sound waves, any electrons' heat and a film's interfaces are left out.", "known_error": "It usually reads low, and it failed its check on films. For about 55 bulk oxide glasses at room temperature, it gave a median 0.8 of the measured value, and 0.65 to 1.1 for eight in ten. About a quarter of those were measured as diffusivities, which we multiplied by our own heat capacities. For 19 oxide and nitride films the median was 0.8 too, but that range was 0.5 to 1.6, and it predicted the changes between one laboratory's films no better than assuming none. In–Zn and In–Ga–Zn oxides read 0.45 to 0.75, and no oxide of Hf or Zr could be checked. Other temperatures are nearly unchecked, and the cold values can be much lower still, as Si₃N₄'s was at 100 K.", "numerical_tests": "In tests on three to fourteen oxide cells each, other k-points, a higher cutoff or HSE06 moved the value at 300 K by under 2%. Twice the atoms moved Al₂O₃'s by 2%, and SiO₂'s by −1 ± 8%. VASP's force constants, with our own sum, agreed within 3% in two cells.", "cautions": ["Some of these results are doubtful; see the notes after them."], "at_300_k_w_per_m_k": 0.844, "its_standard_error_over_the_cells": 0.02, "by_cell_at_300_k_w_per_m_k": {"1": 0.839, "2": 0.864, "3": 0.901, "4": 0.795, "5": 0.854, "6": 0.812}, "thermal_diffusivity_at_300_k_mm2_per_s": 0.337, "by_temperature_w_per_m_k": {"100 K": 0.392, "150 K": 0.555, "200 K": 0.682, "250 K": 0.775, "300 K": 0.844, "400 K": 0.932, "500 K": 0.981, "600 K": 1.01}, "notes_on_the_results": {"cautions": ["In cell 2, some interpolated modes away from Γ are imaginary, and are left out."]}}, "minimum_thermal_conductivity": {"method": "Cahill and Pohl's formula, for comparison, with the speeds of sound from Voigt's averages of VASP's r²SCAN+rVV10 elastic constants. For those a learned potential proposed how the ions follow a strain.", "known_error": "For about 75 oxides and nitrides, the value at 300 K was a median 1.0 times the measured one, and 0.7 to 1.6 for eight in ten. Such cells' Young's moduli average about a fifth under the measured ones, so the speeds are probably a tenth low.", "longitudinal_and_transverse_speeds_km_per_s": [5.18, 2.68], "at_300_k_w_per_m_k": 0.98, "at_high_temperature_w_per_m_k": 1.1}, "thermodynamics": {"method": "Our harmonic sums over the same r²SCAN+rVV10 modes of our DFT code, at constant volume.", "known_error": "They weren't checked against measurements. They leave out anharmonicity, expansion, the glass transition and the configurational entropy.", "heat_capacity_j_per_g_k": {"100 K": 0.133, "150 K": 0.205, "200 K": 0.263, "250 K": 0.307, "300 K": 0.34, "400 K": 0.382, "500 K": 0.407, "600 K": 0.422}, "vibrational_entropy_at_300_k_j_per_k_and_mole_of_atoms": 18.7, "zero_point_energy_mev_per_atom": 72.1}, "vibrations": {"method": "Our sums over the same harmonic r²SCAN+rVV10 modes and Allen–Feldman diffusivities of our DFT code, with the cells pooled. A participation ratio is 1 where all atoms share a mode's energy equally.", "known_error": "They weren't checked against measurements. In four cells of various glasses, VASP's wavenumbers agreed within about 5 cm⁻¹ (root mean square). So small a cell describes the lowest band poorly, and overstates a localised mode's participation ratio.", "columns": ["per cent of the modes", "their mean diffusivity in mm²/s", "per cent of the conductivity at 300 K", "their mean participation ratio at Γ", "per cent of the infrared intensity at Γ, by the Born charges of every cell"], "by_wavenumber_per_cm": {"0 to 50": [1.4, 0.896, 5.2, 0.15, 0.1], "50 to 100": [6.7, 0.5, 13.2, 0.21, 0.5], "100 to 150": [8.9, 0.383, 13.3, 0.25, 1.2], "150 to 200": [8.2, 0.347, 10.9, 0.32, 3.0], "200 to 250": [8.1, 0.304, 9.0, 0.39, 5.2], "250 to 300": [7.4, 0.29, 7.5, 0.4, 8.5], "300 to 350": [7.1, 0.293, 6.9, 0.38, 11.3], "350 to 400": [6.9, 0.301, 6.5, 0.38, 11.9], "400 to 450": [6.8, 0.309, 6.1, 0.35, 10.9], "450 to 500": [7.1, 0.306, 5.8, 0.35, 11.2], "500 to 550": [6.4, 0.28, 4.4, 0.33, 8.5], "550 to 600": [5.4, 0.264, 3.1, 0.29, 7.9], "600 to 650": [4.7, 0.264, 2.5, 0.27, 5.4], "650 to 700": [3.7, 0.278, 1.8, 0.26, 4.2], "700 to 750": [3.6, 0.285, 1.6, 0.25, 3.4], "750 to 800": [3.3, 0.273, 1.3, 0.2, 2.4], "800 to 850": [2.3, 0.198, 0.6, 0.15, 2.3], "850 to 900": [1.3, 0.145, 0.2, 0.08, 1.3], "900 to 950": [0.4, 0.083, 0.0, 0.03, 0.9], "950 to 1000": [0.1, 0.052, 0.0, null, 0.0]}}, "dielectric_response": {"method": "Perturbation theory in r²SCAN+rVV10 by our DFT code, on a shifted 2×2×2 mesh, with the ions' part from the harmonic modes at Γ. One soft mode can dominate that part in a cell, so these are medians over every cell.", "known_error": "These weren't themselves checked against measurements. In 356 oxide cells both constants were a median 2% above those of a method in VASP, whose static constant erred by about 25% against measured oxides. That one was 1.6 to 1.8 times too high for five of nine films with much La or Zr, and only 0.4 to 0.6 of the four highest measured constants, those of Nb₂O₅, SrTa₂O₆, LaLuO₃ and a bismuth borate.", "electronic_dielectric_constant": 4.2, "static_dielectric_constant": 18.1, "mean_born_charges_e": {"Al": 3.04, "Hf": 4.96, "Nb": 5.54, "O": -2.39, "Zr": 5.05}}, "run_times": ["r²SCAN+rVV10 relaxation, perturbation theory with a field and Allen–Feldman sums in our DFT code, 6 runs (97 to 103 atoms): 482 to 829 s each on 16 vCPUs (AMD EPYC)."]}